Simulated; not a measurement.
{"formula": "Sr5V3O12F", "space_group": "P6_3/m", "property": "point defect", "of": {"defect": "Cl on O's site", "site": ["O", "12i", 0.0918, 0.3411, 0.5675]}, "method": {"name": "r²SCAN supercell at one k-point, searched from several starting structures in PBEsol, relaxed in VASP, given its energies by single points in our DFT code, corrected for its size, and set against HSE06's band edges", "program": "VASP 6.6.1 for the supercells' structures, with our DFT code for their energies, our DFT code for the band edges and the permittivity, and pydefect 0.10.1 for the correction", "known_error": "Twenty donors' levels were 0.15 eV from measured ones on average, but the seven deeper than 0.1 eV were 0.4 off and the worst 1.4; formation energies were 0.5 eV off for Schottky and Frenkel pairs, nearly all in halides, and a like calculation of neutral oxygen vacancies was 0.8 eV off. All those tests but the oxygen vacancies' had VASP's energies for the supercells, and not our DFT code's. The cells weren't relaxed again in our DFT code, which would usually change the energies only slightly. A capture's relaxation and emission peak are more sensitive to that."}, "notes": ["Each charge's spin was chosen at a k-point that splits degenerate levels, and in PBEsol unless another came close there, so a higher one may be the true one. Only the nearest neighbours are listed, so longer bonds may be left out. In such a compound of V, HSE06's gap may be too wide as well as too narrow, and the levels' depths err with it. The edges' error also passes into the formation energies of charged states, and of those with a shallow or localised carrier.", "The remaining notes are on the crystal's structure and ground state.", "In our tests on thirteen oxides of pentavalent V, the gap in r²SCAN was from 13% narrower than the measured one to 30% wider, and more often wider."], "caution": "Some of these results are doubtful; see the notes after them.", "structure": {"cell": {"a": 10.008, "c": 7.43}, "sites": [["Sr", "4f", "1/3", "2/3", 0.0011], ["Sr", "6h", 0.0097, 0.2494, 0.25], ["V", "6h", 0.3991, 0.3678, 0.25], ["O", "6h", 0.1656, 0.6825, 0.25], ["O", "6h", 0.5297, 0.1268, 0.25], ["O", "12i", 0.0918, 0.3411, 0.5675], ["F", "2a", 0, 0, 0.25]], "relaxed_in": "r²SCAN", "starting_structure": "a calculated one from the Materials Project"}, "values": {"host_band_gap_eV": 5.66, "stable_charges": [1, 0], "further_charges_may_be_stable": true, "transition_levels": [{"charges": "+1/0", "above_valence_band_eV": 3.74, "below_conduction_band_eV": 1.92}], "formation_energy_with_fermi_level_at_valence_band_top_eV": {"+1": -1.67, "0": 2.07}, "formation_energy_with_fermi_level_in_mid_gap_eV": 1.17, "growth_for_these_energies": {"favours_the_defect": "most", "chemical_potentials_from_elements_at_0_K_eV": {"Cl": -3.55, "O": -4.35}, "in_equilibrium_with": ["solid SrF₂ from the Materials Project", "solid SrVO₃ from the Materials Project", "solid Sr₂VO₄Cl from the Materials Project"]}, "unpaired_electrons": {"+1": 0, "0": 1}, "capture_of_a_carrier": {"charge_before": 0, "captures": "hole", "zero_phonon_line_eV": 3.74, "relaxation_energy_eV": 1.14, "mean_phonon_energy_meV": 70, "huang_rhys_factor": 16.4, "classical_barrier_to_nonradiative_capture_eV": 1.48, "emission_peak_if_radiative_eV": 2.6, "emission_width_at_300_K_eV": 0.71}}, "ground_state": {"method": "r²SCAN", "program": "our DFT code", "energy_above_hull_meV_per_atom": 0, "magnetic_order": "none"}, "notes_on_the_results": {"notes": ["Charges from +1 to −1 were calculated, in a supercell of 84 atoms whose images lie 10.0 Å apart. There, at one mean-value k-point, away from Γ, VASP relaxed 14 defect structures with PBEsol, and then, with r²SCAN, the best at each charge that the defect held. A relaxation stops, often at its first step in the second functional, once it is predicted to gain under 4 meV more in the first or 8 meV in the second, and that gain is counted. One that runs out of steps may have up to 50 meV left. The size correction (after Kumagai and Oba) uses a static permittivity of 8.3 to 10.6 by axis. Of three sites it is on the one that is lowest at a charge of +1, by 0.15 and 0.25 eV in PBEsol. Its other charges were started only there, and on another site its levels may differ.", "Aligned by the mean electrostatic potential, HSE06's valence-band top lies 0.70 eV below r²SCAN's, and its conduction-band bottom 0.58 eV above r²SCAN's, whose gap is 4.38 eV with the supercell's settings. Unless it is said below, a deep level stays put while those edges move, so its depth changes by that edge's shift.", "The formation energies and levels are from single points in our DFT code with r²SCAN, at the same k-point, on the structures that VASP relaxed: the perfect cell's and the defect's at charges of +1, 0 and −1. The elements' energies are our DFT code's too, as the chemical potentials are. The structures, the spins, the orbitals that decide which states count and the relaxation that follows a capture are VASP's. So are r²SCAN's own gap and band edges above, and the energy by which the perfect crystal traps a carrier, which therefore compares only roughly with the energies here.", "At a charge of +1, it has 1 V at 2.19 Å and 2 Sr at 2.78 to 2.90 Å, where O had 1 V at 1.70 Å and 2 Sr at 2.52 to 2.64 Å. At a charge of 0, with one unpaired electron and 89% of the atoms' spin on one V, it has 1 V at 2.24 Å and 3 Sr at 2.75 to 3.05 Å, where O had 1 V at 1.70 Å and 3 Sr at 2.52 to 2.97 Å. At a charge of −1, with two unpaired electrons and 86% of the atoms' spin on one V, it has 1 V at 2.55 Å, 4 Sr at 2.70 to 3.52 Å and 3 O at 3.04 to 3.09 Å, where O had 1 V at 1.70 Å, 4 Sr at 2.52 to 3.58 Å and 3 O at 2.71 to 3.08 Å, and lies 0.3 Å off the site.", "At a charge of 0 the defect can capture a hole from the valence-band top, which frees 3.74 eV. The atoms then move, by 3.3 amu^½ Å in mass-weighted distance, and give 1.14 eV to phonons, so the emission peaks at 2.60 eV. Of that relaxation, 0.31 eV is the correction for the cell's size, mostly for the ions' polarisation beyond it. The motion and its forces are only those within the cell. By the forces that set off that motion, the phonons' mean energy is 70 meV, and so the Huang–Rhys factor is 16. That makes the band 0.66 eV wide at half its height in the cold, and 0.71 eV at 300 K. The two states' parabolas cross 1.5 eV up, which is the classical barrier to capture without light. Any error in HSE06's gap passes into these energies. Stiff modes rule the phonons' mean energy, so the Huang–Rhys factor is a lower bound. The hole is taken from its band's edge, though by this method it first traps itself in this crystal, by 0.60 eV, which would lower the zero-phonon line by as much. In our tests in GaN, this method's emission peaks were 0.15 to 0.9 eV too low.", "At a charge of −1, but for the move of the conduction-band bottom to HSE06's, electrons are bound hardly more deeply than in the perfect crystal, if at all, and may lie on the host. So that charge isn't counted. Whether a charge more negative than 0 is stable isn't known, since that turns on an energy that this method can't give.", "These numbers aren't settled, and are only for information. With the Fermi level at the valence-band top, the formation energy came out at 7.15 eV at a charge of −1. Counted from the valence-band top, the runs put the level (0/−1) at 5.07 eV.", "Cl₂, F₂ and O₂ are taken as no richer than at 1000 K and 1 bar, and all else is at 0 K. With the Fermi level less than 1.67 eV above the valence-band top its energy is below zero, so it would form until it had pushed the Fermi level back. The supercell's shape and volume were held, and the strain around this Cl reaches its images, so the formation energies may be too high or too low."]}, "run_times": {"this_property": ["Our DFT code, r²SCAN single point (42 atoms, 3×3×3 k-mesh): 19 s on 4 vCPUs (AMD EPYC).", "Our DFT code, HSE06 single point with band energies (42 atoms, 12 k-points, bands at 6 k-points): 4.7 min on 16 vCPUs (AMD EPYC).", "Our DFT code, r²SCAN single point with band energies (42 atoms, 36 k-points, bands at 4 k-points): 13 s on 16 vCPUs (AMD EPYC).", "Our DFT code, r²SCAN DFPT Γ-point phonons, permittivity and Born charges with their ground state (42 atoms, 3×3×3 k-mesh, further k-points of its own for the field's response): 3.0 min on 16 vCPUs (AMD EPYC).", "pydefect, finite-size charge corrections, 15 runs: 2 to 3 s each on 4 vCPUs (AMD EPYC), summing to 40 s.", "Our DFT code, r²SCAN single point, 4 runs (84 atoms, 1 k-point): from 30 s to 2.1 min (spin-polarised) on 4 vCPUs (Intel Xeon), summing to 5.8 min.", "Its runs, timed or not, include those on the perfect crystal, and any on an element, but not those behind its hull of competing phases."]}}